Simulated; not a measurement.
{"material": "amorphous In₂ZnO₄", "nominal_atomic_percent": {"In": 28.57, "O": 57.14, "Zn": 14.29}, "how_its_cells_were_made": "The learned potential PET-MAD-S 1.6 cooled 6 melts of about 98 atoms (starting temperature 3000 to 3400 K) at 67 to 200 K/ps, with its pressure corrected to DFT's, to 45% of their starting temperature, and then to 300 K in a few ps. VASP, in r²SCAN+rVV10 without spin, then relaxed each glass's atoms and volume at 0 K. Springs kept the hot anions from pairing. So fast a quench leaves more disorder than a real glass has, and the composition may really crystallise or unmix.", "cell": "Number 6 of 6. One cell's values scatter about the glass's.", "atoms_in_the_cell": {"In": 28, "O": 56, "Zn": 14}, "structure": {"method": "A learned potential's quench, last relaxed in r²SCAN+rVV10 by our DFT code.", "cubic_cell_side_angstrom": 10.9, "positions_angstrom": {"In": [[2.54, 7.29, 4.81], [0.37, 1.53, 2.24], [4.43, 4.46, 4.77], [7.79, 9.26, 5.88], [5.4, 0.57, 5.64], [4.39, 7.21, 2.17], [7.29, 4.06, 9.93], [2.1, 3.14, 9.68], [6.92, 4.46, 2.21], [0.95, 0.24, 10.31], [7.7, 3.71, 5.37], [7.15, 6.41, 7.68], [9.23, 7.13, 3.34], [8.42, 1.42, 0.49], [10.6, 2.2, 5.72], [3.93, 5.75, 9.77], [0.69, 4.76, 3.78], [3.43, 10.39, 2.27], [5.15, 1.02, 10.1], [7.53, 1.54, 8.05], [7.2, 7.03, 0.12], [5.75, 1.72, 2.48], [2.36, 0.52, 7.51], [10.05, 6.54, 9.32], [0.41, 10.04, 4.46], [1.18, 7.73, 1.42], [3.33, 8.9, 10.12], [10.28, 4.41, 0.74]], "O": [[9.83, 9.6, 5.87], [0.79, 1.69, 8.7], [4.33, 0.82, 3.82], [2.11, 9.77, 0.66], [0.21, 5.82, 2.03], [8.84, 2.49, 6.74], [0.36, 6.89, 7.71], [4.56, 6.59, 4.21], [10.13, 0.95, 3.99], [7.41, 0.38, 2.03], [10.7, 7.88, 10.76], [1.55, 1.97, 0.53], [7.56, 8.19, 4.09], [8.36, 5.26, 0.52], [7.1, 10.49, 7.42], [8.12, 8.22, 1.51], [2.39, 5.25, 5.03], [9.89, 3.91, 4.69], [8.66, 5.11, 8.55], [7.2, 0.41, 10.0], [6.18, 5.06, 5.98], [0.31, 4.61, 9.83], [1.63, 8.76, 5.85], [8.71, 6.73, 6.29], [2.59, 8.09, 2.92], [5.81, 6.06, 1.3], [1.81, 9.85, 8.82], [3.54, 1.62, 8.85], [3.14, 7.12, 0.36], [6.18, 7.95, 6.62], [5.07, 9.77, 9.48], [3.46, 2.92, 5.88], [3.31, 4.19, 0.11], [5.98, 2.72, 9.03], [7.25, 2.7, 3.63], [7.82, 5.53, 3.7], [3.54, 7.55, 8.45], [10.61, 8.73, 2.77], [9.67, 2.74, 1.68], [6.03, 5.82, 9.44], [3.29, 4.4, 8.27], [5.09, 9.16, 1.97], [6.16, 2.3, 6.43], [7.99, 7.86, 9.25], [1.32, 0.91, 5.77], [1.72, 0.18, 3.18], [10.16, 0.12, 0.63], [0.0, 6.6, 4.68], [4.26, 1.17, 1.09], [0.33, 3.91, 6.96], [6.98, 10.72, 4.58], [4.78, 3.7, 2.86], [3.99, 10.4, 6.65], [8.82, 2.54, 9.61], [6.76, 2.9, 0.82], [1.73, 3.03, 3.16]], "Zn": [[9.65, 9.22, 1.0], [2.64, 1.7, 4.44], [2.16, 4.29, 6.74], [10.21, 3.32, 8.54], [6.91, 9.45, 2.68], [10.07, 5.34, 6.24], [4.64, 2.99, 7.61], [10.43, 7.86, 6.25], [8.28, 0.99, 3.71], [6.49, 6.74, 4.81], [4.81, 8.91, 7.56], [1.78, 8.16, 7.77], [7.12, 9.57, 9.18], [3.18, 3.09, 1.65]]}}, "density": {"method": "The volume that VASP's r²SCAN+rVV10 gave after the learned potential's quench.", "known_error": "It was 4% from the measured density (root mean square) in 45 oxide glasses and dense films.", "g_per_cm3": 6.45}, "thermal_conductivity": {"method": "Calculated by the harmonic theory of Allen and Feldman, in r²SCAN+rVV10 without spin, by our plane-wave PAW DFT code. That relaxed the cell's atoms again at its volume, to 0.003 eV/Å, and found its force constants by perturbation theory, at 500 eV and Γ. They were interpolated to 4×4×4 wavevectors, with the long-ranged forces of the Born charges. A mode's diffusivity sums its couplings to the others by the heat flux, and we gave that sum's delta function a Gaussian's standard deviation of 0.96 meV, which is four spacings of the lower half of the modes. The modes have Bose–Einstein statistics, and the structure is frozen at every temperature. Anharmonicity, the long free paths of sound waves, any electrons' heat and a film's interfaces are left out.", "known_error": "It usually reads low, and it failed its check on films. For about 55 bulk oxide glasses at room temperature, it gave a median 0.8 of the measured value, and 0.65 to 1.1 for eight in ten. About a quarter of those were measured as diffusivities, which we multiplied by our own heat capacities. For 19 oxide and nitride films the median was 0.8 too, but that range was 0.5 to 1.6, and it predicted the changes between one laboratory's films no better than assuming none. In–Zn and In–Ga–Zn oxides read 0.45 to 0.75, and no oxide of Hf or Zr could be checked. Other temperatures are nearly unchecked, and the cold values can be much lower still, as Si₃N₄'s was at 100 K.", "cautions": ["Some of these results are doubtful; see the notes after them."], "at_300_k_w_per_m_k": 0.777, "along_x_y_and_z_at_300_k_w_per_m_k": [0.78, 0.764, 0.787], "by_temperature_w_per_m_k": {"100 K": 0.453, "150 K": 0.586, "200 K": 0.676, "250 K": 0.736, "300 K": 0.777, "400 K": 0.825, "500 K": 0.85, "600 K": 0.865}, "notes_on_the_results": {"cautions": ["In this cell, some interpolated modes away from Γ are imaginary, and are left out."]}}, "dielectric_response": {"method": "Perturbation theory in r²SCAN+rVV10 by our DFT code, on a shifted 2×2×2 mesh, with the ions' part from the harmonic modes at Γ. One soft mode can dominate that part in a cell.", "known_error": "These weren't themselves checked against measurements. In 356 oxide cells both constants were a median 2% above those of a method in VASP, whose static constant erred by about 25% against measured oxides. That one was 1.6 to 1.8 times too high for five of nine films with much La or Zr, and only 0.4 to 0.6 of the four highest measured constants, those of Nb₂O₅, SrTa₂O₆, LaLuO₃ and a bismuth borate.", "electronic_dielectric_constant": 4.49, "static_dielectric_constant": 17.6, "mean_born_charges_e": {"In": 3.18, "O": -2.13, "Zn": 2.15}}, "notes_on_the_results": {"remarks": ["2 of the 6 melts showed Bragg peaks at first, and ended amorphous only when cooled again, faster."]}, "run_times": ["r²SCAN+rVV10 relaxation, perturbation theory with a field and Allen–Feldman sums in our DFT code (98 atoms): 739 s on 16 vCPUs (AMD EPYC)."]}